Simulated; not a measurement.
{"material": "HfO2 with Sc on 6.25% of the cation sites and compensating vacancies on 1.56% of the O sites, as a (001) film at -2% biaxial strain", "series": ["Fluorite oxides with 2 Sc on cation sites and 1 anion vacancy, in a cell of 32 formula units, as a (001) film at -2% strain: the host changes", "HfO2 with 2 X on cation sites and 1 anion vacancy, in a cell of 32 formula units, as a (001) film at -2% strain: the element X changes", "HfO2 with 2 Sc on cation sites and 1 anion vacancy, in a cell of 32 formula units, as a (001) film: the strain changes", "HfO2 with 2n Sc on cation sites and n anion vacancies, in a cell of 32 formula units, as a (001) film at -2% strain: the number n changes"], "method": "Plane-wave PAW DFT in our DFT code, with static nuclei, in a neutral periodic cell of 32 formula units, Hf30Sc2O63. Structures were searched with the learned potential PET-MAD, which also proposed the steps, and relaxed on r²SCAN+rVV10's forces at the k-point (¼, ¼, ¼). Values in r²SCAN, PBEsol and LDA are each relaxed again in that functional, on its own lattice, and HSE06's are single points on the r²SCAN+rVV10 structures. Energies, gaps and charges are taken on four k-points that include Γ, after a search for lower electronic states, which also tries spin in the main method, and in the others if the gap is narrow. A gap is between the last filled and the first empty level there, a defect's included. The smooth cutoff is centred at 570 eV, or 510 eV in HSE06. The film is a bulk cell with no surfaces, whose plane is held at this strain from the same composition's stress-free polar phase (positive is tensile). It can stretch and shear out of that plane. The polar phase's long axis is a, its polar and spacer layers alternate along b, and its polar axis is c. Space groups are those of the pure oxides. Each phase was tested for a plateau by relaxing its atoms further, towards 0.001 eV/Å, and then its cell if they moved, and any fall of over 0.5 meV per formula unit was kept. The cations are in one fixed quasi-random arrangement. Coordinations are Hoppe's effective ones, with their weighted bond lengths. PET-MAD tried each compensating vacancy or guest anion on each site in turn, separately in each stress-free phase. The search for the tetragonal phase leans against forms in which Hf and Zr lose their eighth bond, and of two searches for a sevenfold phase, one that keeps it whole is preferred to one that half collapses. Each rival phase is clamped to the same plane, in the lowest of the orientations that fit it best. The polar phase has the film's named orientation, and is listed again in its own lowest one, which is the fair match for its rivals. Lattices are in the first one's axes. The orientations that are tried follow the pure phase's shape and symmetry, so with dopants or vacancies an untried one can lie lower. The other methods keep the main one's orientations, which needn't be their lowest, as the functionals differ in how far they favour a denser one. A phase that wasn't found may last in an orientation that fits less well. Two cells' levels are lined up by the mean electrostatic potential at their O atoms. There is no vibrational, surface or interface energy.", "known_errors": ["The checks against measurements give mean differences, for r²SCAN+rVV10 unless another method is named. Our marks were set beforehand. A value's is in brackets, and changes between compositions or stresses have to be within 50% of their size, with 80% going the right way.", "The polar phase's lattice constants, against measured ones of HfO2 with Ce, Y or Zr and of ZrO2: 0.6% off on 16 values (mark 1%). This met our marks.", "The HSE06 gap, against a film of Hf0.5Zr0.5O2: 6% too high on 1 value (mark 10%). This met our marks.", "The tetragonal phase's energy over the monoclinic's at 0 K, against the heats of that change in hot HfO2 and ZrO2: 28% too high on 2 values (mark 30%); the change is 98% off. This missed our marks.", "Whether the dopants with which one lab found a high remanent polarisation (Y, La, Sr, Ba, Nd, Sm and Er) favour polar over monoclinic HfO2, at 6.25%, more than those with a low one (Al, Ga, In, Mg, Co and Ni): 42 of 42 pairs go the right way. This met our marks. The order within either group wasn't tested.", "Which way HfO2's phases move with more Y, Sr, Ba, Mg or Ce, against experiment: 5 of 6 go the right way. This met our marks. The wrong one is Mg's.", "Other dopants weren't checked, nor the effects of vacancies or strain.", "VASP's r²SCAN+rVV10 differs by 6% on 23 energies (of 36 meV per formula unit on average).", "In undoped crystals, on 33 energies (of 47 meV per formula unit on average), the differences from the RPA are 6% for r²SCAN+rVV10, 33% for r²SCAN, 13% for PBEsol, 35% for LDA and 50% for HSE06.", "A doped cell's stress-free phases are searched twice, the second time harder. So a lower form may remain.", "Another quasi-random arrangement of the dopants changed 84 energies between phases by 24% on average, and 28 meV per formula unit at most."], "doubts": ["Some of these results are doubtful; see the notes after them."], "energy_over_the_polar_phase_meV_per_formula_unit": {"monoclinic (P2₁/c)": {"r²SCAN+rVV10": -34.4, "r²SCAN": -49.7, "PBEsol": -48.3, "LDA": -37.3, "HSE06": -54.0, "methods_agree_on_the_sign": "yes"}, "antipolar orthorhombic (Pbca)": {"r²SCAN+rVV10": -47.9, "r²SCAN": -43.4, "PBEsol": -43.9, "LDA": -47.3, "HSE06": -51.8, "methods_agree_on_the_sign": "yes"}, "tetragonal (P4₂/nmc)": {"r²SCAN+rVV10": 51.0, "r²SCAN": 56.8, "PBEsol": 47.0, "LDA": 34.2, "HSE06": 45.5, "methods_agree_on_the_sign": "yes"}, "non-polar orthorhombic (Pbcn)": {"r²SCAN+rVV10": 50.2, "r²SCAN": 8.3, "PBEsol": 46.8, "HSE06": -19.8, "methods_agree_on_the_sign": "no among these, but there is no value in LDA"}, "best-oriented polar": {"r²SCAN+rVV10": -25.8, "r²SCAN": -24.8, "PBEsol": -24.7, "LDA": -26.0, "HSE06": -34.8, "methods_agree_on_the_sign": "yes"}}, "lowest_of_these": {"r²SCAN+rVV10": "antipolar", "r²SCAN": "monoclinic", "PBEsol": "monoclinic", "LDA": "antipolar", "HSE06": "monoclinic"}, "changes": {"from": "HfO2 with Sc on 6.25% of the cation sites and compensating vacancies on 1.56% of the O sites, as a (001) film at 0% biaxial strain", "the monoclinic (P2₁/c) phase's energy over that of the polar phase in the film's named orientation, in meV per formula unit": {"r²SCAN+rVV10": 4.5, "r²SCAN": 3.1, "PBEsol": 5.0, "LDA": 6.3, "HSE06": 3.9, "methods_agree_on_the_sign": "yes"}, "the antipolar orthorhombic (Pbca) phase's energy over that of the polar phase in the film's named orientation, in meV per formula unit": {"r²SCAN+rVV10": -33.7, "r²SCAN": -32.6, "PBEsol": -32.2, "LDA": -33.8, "HSE06": -41.3, "methods_agree_on_the_sign": "yes"}, "the tetragonal (P4₂/nmc) phase's energy over that of the polar phase in the film's named orientation, in meV per formula unit": {"r²SCAN": 1.0, "methods_agree_on_the_sign": "too close to tell", "note": "In the other case the tetragonal cell has lost many of its eighth bonds."}, "the non-polar orthorhombic (Pbcn) phase's energy over that of the polar phase in the film's named orientation, in meV per formula unit": {"r²SCAN+rVV10": -44.6, "r²SCAN": -46.5, "PBEsol": -41.9, "HSE06": -46.8, "methods_agree_on_the_sign": "yes among these, but there is no value in LDA", "note": "The other case's record lists a doubt on this."}, "the best-oriented polar phase's energy over that of the polar phase in the film's named orientation, in meV per formula unit": {"r²SCAN+rVV10": -25.8, "r²SCAN": -24.8, "PBEsol": -24.7, "LDA": -26.0, "HSE06": -34.8, "methods_agree_on_the_sign": "yes"}, "the polar phase's gap, in eV": {"r²SCAN+rVV10": -0.03, "r²SCAN": -0.04, "PBEsol": -0.05, "LDA": -0.05, "HSE06": -0.04, "methods_agree_on_the_sign": "too close to tell"}, "the polar phase's last filled and first empty levels, in eV": {"HSE06": [0.07, 0.04]}}, "phases": {"polar orthorhombic (Pca2₁)": {"search": "PET-MAD relaxed 17 starts, of which 17 kept this phase, and r²SCAN+rVV10 refined 1.", "r²SCAN+rVV10": {"a_b_c_A": [5.12, 4.918, 5.122], "angles_deg": [89.8, 89.8, 90.0], "volume_per_cation_site_A3": 32.25, "by_element": {"Sc": {"coordination": 6.3, "bond_A": 2.117, "bader_charge_e": 2.11}, "Hf": {"coordination": 6.7, "bond_A": 2.112, "bader_charge_e": 2.72}, "O": {"coordination": 3.4, "bond_A": 2.111, "bader_charge_e": -1.36}}, "mean_anion_shifts_from_fluorite_A": {"tetragonal_along_a": 0.327, "polar_along_c": 0.285, "antipolar_along_c": 0.286}, "mean_stress_in_the_plane_GPa": -10.2, "rms_shift_from_the_pure_phase_A": 0.09}, "r²SCAN": {"a_b_c_A": [5.135, 4.929, 5.136], "angles_deg": [89.8, 89.8, 90.0]}, "PBEsol": {"a_b_c_A": [5.117, 4.917, 5.122], "angles_deg": [89.8, 89.8, 90.0]}, "LDA": {"a_b_c_A": [5.071, 4.877, 5.08], "angles_deg": [89.8, 89.8, 90.0]}, "gap_eV": {"r²SCAN+rVV10": 3.86, "r²SCAN": 3.95, "PBEsol": 3.47, "LDA": 3.41, "HSE06": 5.02}, "lowest_sites_found": [{"what": "anion vacancy", "bonded_sites": ["Hf", "Hf", "Sc"], "nearest_dopant_A": 2.0}]}, "monoclinic (P2₁/c)": {"search": "PET-MAD relaxed 20 starts, of which 20 kept this phase, and r²SCAN+rVV10 refined 4.", "r²SCAN+rVV10": {"a_b_c_A": [5.12, 4.918, 5.334], "angles_deg": [98.1, 90.0, 90.0], "volume_per_cation_site_A3": 33.25, "by_element": {"Sc": {"coordination": 6.0, "bond_A": 2.103, "bader_charge_e": 2.1}, "Hf": {"coordination": 6.6, "bond_A": 2.104, "bader_charge_e": 2.71}, "O": {"coordination": 3.4, "bond_A": 2.104, "bader_charge_e": -1.36}}, "mean_stress_in_the_plane_GPa": -10.0}, "r²SCAN": {"a_b_c_A": [5.135, 4.929, 5.363], "angles_deg": [98.2, 90.0, 90.0]}, "PBEsol": {"a_b_c_A": [5.117, 4.917, 5.346], "angles_deg": [98.3, 90.0, 90.0]}, "LDA": {"a_b_c_A": [5.071, 4.877, 5.298], "angles_deg": [98.4, 90.0, 90.0]}, "gap_eV": {"r²SCAN+rVV10": 4.08, "r²SCAN": 4.16, "PBEsol": 3.68, "LDA": 3.6, "HSE06": 5.27}, "last_filled_and_first_empty_levels'_shifts_from_the_polar_phase_eV": {"HSE06": [-0.14, 0.1]}, "lowest_sites_found": [{"what": "anion vacancy", "bonded_sites": ["Hf", "Hf", "Sc"], "nearest_dopant_A": 2.0}]}, "antipolar orthorhombic (Pbca)": {"search": "PET-MAD relaxed 17 starts, of which 17 kept this phase, and r²SCAN+rVV10 refined 1.", "r²SCAN+rVV10": {"a_b_c_A": [5.12, 4.918, 5.225], "angles_deg": [89.7, 89.8, 90.0], "volume_per_cation_site_A3": 32.89, "by_element": {"Sc": {"coordination": 6.3, "bond_A": 2.139, "bader_charge_e": 2.11}, "Hf": {"coordination": 6.8, "bond_A": 2.129, "bader_charge_e": 2.73}, "O": {"coordination": 3.4, "bond_A": 2.128, "bader_charge_e": -1.36}}, "mean_stress_in_the_plane_GPa": -0.3}, "r²SCAN": {"a_b_c_A": [5.135, 4.929, 5.236], "angles_deg": [89.6, 89.8, 90.0]}, "PBEsol": {"a_b_c_A": [5.117, 4.917, 5.223], "angles_deg": [89.6, 89.8, 90.0]}, "LDA": {"a_b_c_A": [5.071, 4.877, 5.181], "angles_deg": [89.7, 89.8, 90.0]}, "gap_eV": {"r²SCAN+rVV10": 3.99, "r²SCAN": 4.09, "PBEsol": 3.63, "LDA": 3.56, "HSE06": 5.17}, "last_filled_and_first_empty_levels'_shifts_from_the_polar_phase_eV": {"HSE06": [-0.19, -0.04]}, "lowest_sites_found": [{"what": "anion vacancy", "bonded_sites": ["Hf", "Hf", "Sc"], "nearest_dopant_A": 2.0}]}, "tetragonal (P4₂/nmc)": {"search": "PET-MAD relaxed 18 starts, of which 18 kept this phase, and r²SCAN+rVV10 refined 2.", "r²SCAN+rVV10": {"a_b_c_A": [5.12, 4.918, 5.085], "angles_deg": [89.7, 90.0, 90.0], "volume_per_cation_site_A3": 32.01, "by_element": {"Sc": {"coordination": 6.6, "bond_A": 2.157, "bader_charge_e": 2.12}, "Hf": {"coordination": 6.9, "bond_A": 2.133, "bader_charge_e": 2.73}, "O": {"bond_A": 2.134, "bader_charge_e": -1.37}}, "mean_stress_in_the_plane_GPa": -8.4, "rms_shift_from_the_pure_phase_A": 0.09, "share_of_Hf_and_Zr_with_eight_bonds_of_those_that_vacancies_allow": 1}, "r²SCAN": {"a_b_c_A": [5.135, 4.929, 5.099], "angles_deg": [89.7, 90.0, 90.0]}, "PBEsol": {"a_b_c_A": [5.117, 4.917, 5.083], "angles_deg": [89.8, 90.1, 90.0]}, "LDA": {"a_b_c_A": [5.071, 4.877, 5.038], "angles_deg": [89.8, 90.1, 90.0]}, "gap_eV": {"r²SCAN+rVV10": 4.65, "r²SCAN": 4.68, "PBEsol": 4.15, "LDA": 4.14, "HSE06": 5.81}, "last_filled_and_first_empty_levels'_shifts_from_the_polar_phase_eV": {"HSE06": [-0.1, 0.69]}, "lowest_sites_found": [{"what": "anion vacancy", "bonded_sites": ["Hf", "Hf", "Hf", "Sc"], "nearest_dopant_A": 2.0}]}, "non-polar orthorhombic (Pbcn)": {"search": "PET-MAD relaxed 17 starts, of which 17 kept this phase, and r²SCAN+rVV10 refined 1.", "r²SCAN+rVV10": {"a_b_c_A": [5.12, 4.918, 5.693], "angles_deg": [90.2, 90.4, 90.0], "volume_per_cation_site_A3": 35.84, "by_element": {"Sc": {"coordination": 5.4, "bond_A": 2.074, "bader_charge_e": 2.12}, "Hf": {"coordination": 5.7, "bond_A": 2.071, "bader_charge_e": 2.73}, "O": {"coordination": 2.9, "bond_A": 2.072, "bader_charge_e": -1.37}}, "mean_stress_in_the_plane_GPa": -3.3}, "r²SCAN": {"a_b_c_A": [5.135, 4.929, 5.739], "angles_deg": [90.2, 90.2, 90.0]}, "PBEsol": {"a_b_c_A": [5.117, 4.917, 5.703], "angles_deg": [90.3, 90.4, 90.0]}, "gap_eV": {"r²SCAN+rVV10": 4.2, "r²SCAN": 4.22, "PBEsol": 3.93, "HSE06": 5.41}, "last_filled_and_first_empty_levels'_shifts_from_the_polar_phase_eV": {"HSE06": [-0.45, -0.07]}, "lowest_sites_found": [{"what": "anion vacancy", "bonded_sites": ["Hf", "Hf", "Sc"], "nearest_dopant_A": 2.0}]}, "best-oriented polar": {"search": "PET-MAD relaxed 18 starts, of which 18 kept this phase, and r²SCAN+rVV10 refined 1.", "r²SCAN+rVV10": {"a_b_c_A": [5.12, 4.918, 5.247], "angles_deg": [90.3, 89.8, 90.0], "volume_per_cation_site_A3": 33.03, "by_element": {"Sc": {"coordination": 6.2, "bond_A": 2.133, "bader_charge_e": 2.11}, "Hf": {"coordination": 6.7, "bond_A": 2.125, "bader_charge_e": 2.73}, "O": {"coordination": 3.4, "bond_A": 2.125, "bader_charge_e": -1.36}}, "mean_stress_in_the_plane_GPa": -1.2}, "r²SCAN": {"a_b_c_A": [5.135, 4.929, 5.262], "angles_deg": [90.3, 89.8, 90.0]}, "PBEsol": {"a_b_c_A": [5.117, 4.917, 5.244], "angles_deg": [90.3, 89.7, 90.0]}, "LDA": {"a_b_c_A": [5.071, 4.877, 5.197], "angles_deg": [90.3, 89.8, 90.0]}, "gap_eV": {"r²SCAN+rVV10": 3.91, "r²SCAN": 4.01, "PBEsol": 3.54, "LDA": 3.48, "HSE06": 5.09}, "last_filled_and_first_empty_levels'_shifts_from_the_polar_phase_eV": {"HSE06": [-0.09, -0.03]}}}, "r²SCAN+rVV10_structure_of_the_polar_phase": {"cell_A": [[10.239, 0.0, 0.0], [0.0, 9.837, 0.0], [0.039, 0.03, 10.245]], "fractional_positions": {"Sc": "0.0157 0.0059 0.0019; 0.2254 0.5278 0.2596", "Hf": "0.0176 0.0101 0.4972; 0.9857 0.2411 0.2456; 0.9821 0.2388 0.7493; 0.0197 0.5095 0.0017; 0.0168 0.5096 0.5010; 0.9823 0.7426 0.2489; 0.9822 0.7411 0.7519; 0.2330 0.0130 0.2496; 0.2303 0.0064 0.7479; 0.2577 0.2323 0.9835; 0.2658 0.2417 0.5006; 0.2325 0.5097 0.7481; 0.2648 0.7413 0.9986; 0.2664 0.7422 0.5013; 0.5158 0.0095 0.0047; 0.5173 0.0061 0.5034; 0.5000 0.2346 0.2603; 0.4843 0.2397 0.7508; 0.5133 0.5096 0.9982; 0.5148 0.5119 0.4981; 0.4809 0.7393 0.2483; 0.4835 0.7398 0.7505; 0.7393 0.0071 0.2499; 0.7338 0.0095 0.7523; 0.7695 0.2389 0.9989; 0.7702 0.2410 0.5011; 0.7315 0.5111 0.2489; 0.7327 0.5093 0.7501; 0.7681 0.7394 0.9978; 0.7672 0.7400 0.5006", "O": "0.1353 0.1494 0.1223; 0.1220 0.1520 0.3728; 0.1291 0.1472 0.6223; 0.1194 0.1462 0.8684; 0.0867 0.4047 0.1765; 0.1850 0.4150 0.4367; 0.0639 0.4123 0.6827; 0.1864 0.4115 0.9294; 0.1252 0.6554 0.1246; 0.1176 0.6525 0.3768; 0.1302 0.6478 0.6255; 0.1192 0.6450 0.8747; 0.0641 0.9174 0.1932; 0.1886 0.9166 0.4333; 0.0642 0.9108 0.6779; 0.1843 0.9104 0.9281; 0.3792 0.1373 0.1289; 0.3733 0.1035 0.3754; 0.3809 0.1035 0.6253; 0.3692 0.0973 0.8746; 0.4288 0.3436 0.4198; 0.3149 0.3363 0.6826; 0.4297 0.3376 0.9335; 0.3753 0.5987 0.1254; 0.3693 0.6081 0.3764; 0.3803 0.6021 0.6248; 0.3687 0.6034 0.8737; 0.3184 0.8460 0.1753; 0.4361 0.8383 0.4320; 0.3158 0.8365 0.6821; 0.4372 0.8370 0.9342; 0.6363 0.1462 0.1281; 0.6250 0.1437 0.3795; 0.6315 0.1478 0.6270; 0.6167 0.1469 0.8785; 0.5535 0.4109 0.1812; 0.6801 0.4079 0.4271; 0.5639 0.4112 0.6793; 0.6823 0.4106 0.9317; 0.6274 0.6469 0.1243; 0.6188 0.6478 0.3741; 0.6294 0.6465 0.6239; 0.6199 0.6473 0.8741; 0.5617 0.9181 0.1879; 0.6872 0.9120 0.4342; 0.5640 0.9126 0.6841; 0.6826 0.9138 0.9367; 0.8823 0.1043 0.1253; 0.8722 0.1037 0.3742; 0.8805 0.1012 0.6238; 0.8669 0.1053 0.8727; 0.8173 0.3413 0.1815; 0.9352 0.3393 0.4295; 0.8148 0.3384 0.6803; 0.9368 0.3379 0.9327; 0.8797 0.6000 0.1250; 0.8676 0.6016 0.3741; 0.8799 0.6028 0.6256; 0.8694 0.5992 0.8750; 0.8124 0.8346 0.1812; 0.9351 0.8374 0.4334; 0.8124 0.8363 0.6844; 0.9328 0.8361 0.9306"}}, "notes_on_the_results": {"doubts": ["In LDA, the Pbcn phase relaxed to a structure nearer to the polar phase. It ended 0.08 Å rms from the pure polar phase, with 0 atoms over 0.7 Å from its sites, and 4% of the way to another variant of it."]}, "run_times": ["one phase's search with PET-MAD, and its r²SCAN+rVV10 relaxations in our DFT code, 5 runs (95 atoms): 493 to 1,087 s each on 4 vCPUs (AMD EPYC).", "one phase's search with PET-MAD, and its r²SCAN+rVV10 relaxations in our DFT code, 5 runs (95 atoms): 920 to 1,996 s each on 8 vCPUs (AMD EPYC).", "tighter r²SCAN+rVV10 relaxations of the phases in our DFT code, 7 runs (95 atoms): 58 to 164 s each on 8 vCPUs (AMD EPYC 9755, Intel Xeon).", "one phase's r²SCAN+rVV10 relaxations in our DFT code as a clamped film, with starts and steps from PET-MAD, 6 runs (95 atoms): 146 to 653 s each on 8 vCPUs (AMD EPYC 9755).", "r²SCAN+rVV10 single points in our DFT code, with a search for lower electronic states and Bader charges (95 atoms): 2,471 s on 8 vCPUs (AMD EPYC 9755).", "the phases, bands and saddle relaxed again in r²SCAN, in our DFT code, with steps from PET-MAD (95 atoms): 2,088 s on 8 vCPUs (AMD EPYC 9755).", "tighter r²SCAN relaxations of the phases in our DFT code (95 atoms): 398 s on 8 vCPUs (AMD EPYC 9755).", "r²SCAN single points in our DFT code, with a search for lower electronic states (95 atoms): 1,118 s on 8 vCPUs (AMD EPYC 9755).", "the phases, bands and saddle relaxed again in PBEsol, in our DFT code, with steps from PET-MAD (95 atoms): 1,314 s on 8 vCPUs (AMD EPYC 9755).", "tighter PBEsol relaxations of the phases in our DFT code (95 atoms): 330 s on 8 vCPUs (AMD EPYC 9755).", "PBEsol single points in our DFT code, with a search for lower electronic states (95 atoms): 234 s on 8 vCPUs (AMD EPYC 9755).", "the phases, bands and saddle relaxed again in LDA, in our DFT code, with steps from PET-MAD (95 atoms): 2,020 s on 8 vCPUs (AMD EPYC 9755).", "tighter LDA relaxations of the phases in our DFT code (95 atoms): 219 s on 8 vCPUs (AMD EPYC 9755).", "LDA single points in our DFT code, with a search for lower electronic states (95 atoms): 199 s on 8 vCPUs (AMD EPYC 9755).", "HSE06 single points in our DFT code, with a search for lower electronic states (95 atoms): 88 s on one H100."]}